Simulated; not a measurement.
{"fragment": "OCCHCO", "formula": "C3HO2", "face": "Co(0001)", "about": "Part of a network of reactions for the thermal atomic layer deposition of Co on itself. The slab was cut from the crystal at rev-vdW-DF2's lattice (a = 2.478, c = 4.003 Å), and is 6.0 Å thick, with its lowest 50% of atoms held. It's a magnet in rev-vdW-DF2, with up to 1.7 μB on an atom, and the learned potentials that proposed its structures take no spin. In rev-vdW-DF2's tests of this slab with Cl, CO and an adatom, a finer k-mesh than the energies' moved an energy of adsorption by up to 0.02 eV (1.2%), a wider cell (where the site was the same) by 0.01 eV (0.7%), and more held layers by 0.02 eV (0.9%), where the percentages are of those energies' mean size. r²SCAN+rVV10 makes the clean slab a stronger magnet than rev-vdW-DF2 does (1.80 μB an atom against 1.67), and can stand apart on it: counted from CH₄ and H₂, it puts a C atom 0.67 eV higher, against at most 0.13 on the pure metals without spin.", "method": "Plane-wave PAW DFT. rev-vdW-DF2 made the structures and vibrations, from starts that learned potentials proposed, and r²SCAN+rVV10, optB88-vdW and RPBE are single points on those structures. optB88-vdW is close kin to rev-vdW-DF2, so their agreement shows little, and RPBE has no dispersion, so it binds large fragments too weakly. A star marks what is adsorbed. Each fragment is alone in its cell on a clean face, where a film that grows is crowded and rough. Energies are electronic, with no zero-point energy unless they say so. The slab is Co64, with its lowest 32 atoms held, in a cell of 0.85 nm² by 22.5 Å, with a dipole correction. Its k-mesh is 2×2 shifted for structures and 3×3 shifted for energies, which are extrapolated from a Gaussian smearing of 0.2 eV. Each energy had a search for lower electronic states. rev-vdW-DF2's also tested for a magnet, and the other methods have spin only where it found one. Free molecules and solids were relaxed in rev-vdW-DF2 too, in cells and meshes of their own, and each method has one cutoff for them and the slab. Atoms count as bonded within 1.22 times the sum of their covalent radii plus 0.1 Å, and hollows of different stacking aren't told apart. Wavenumbers are with the slab held still, so by the reduced mass the stretch of a bond to one of its atoms is too low, by up to about half where that atom is much the lighter.", "search": "The learned potential PET-MAD relaxed 112 starts, which were made by docking it at random sites. It then tried 96 changes to the lowest. Another learned potential relaxed 144 more starts. DFT relaxed 3 of the proposed structures.", "known_errors": ["Against 9 binding energies of H, O and small molecules on Ru, Rh and Ir, derived from measurements, the mean absolute error was 0.33 eV (29% of the mean size) in rev-vdW-DF2, 0.49 (43%) in r²SCAN+rVV10, 0.33 (29%) in optB88-vdW and 0.29 (25%) in RPBE. In rev-vdW-DF2, all of them were too strong. RPBE's error is mostly that of NH₃ and two alkanes, which it binds too weakly or not at all. In rev-vdW-DF2, 7 differences between them of over 0.2 eV (0.61 on average) were 25% off, and 100% had the right sign. So rev-vdW-DF2 missed our pass mark (0.2 eV and 25%, with differences under 50% off and 85% right in sign). Trends between faces are barely tested. No measured case had a halogen, a precursor or a large ligand, or was on Mo or a compound.", "A random 75 early fragments were searched again, about three times as hard and from another seed. In rev-vdW-DF2 that found a state over 0.1 eV lower (3% of a mean formation energy) in 6 of them, by at most 0.8 eV. The larger ones among them had had about 50 to 65 starts on PET-MAD, where later ones have 112."], "first_starts_that_became_something_else_on_PET-MAD": {"CHCO* + CO*": 1}, "formation_energy_eV": {"reaction": "2 H2O(g) + 3 CH4(g) → OCCHCO* + 7.5 H2(g)", "rev-vdW-DF2": 4.19, "r²SCAN+rVV10": 4.95, "optB88-vdW": 4.15, "RPBE": 5.92, "range": "1.77 eV, 37% of their mean size (0.80 eV without RPBE)", "signs": "agree"}, "in_rev-vdW-DF2": {"bonded": "O to 1 Co (×2); C to 3 Co (×2); C to 1 Co", "bonds_to_the_slab_Å": {"O1–Co(s)": [1.98], "C2–Co(s)": [1.92, 2.19, 2.23], "C3–Co(s)": [2.21], "C5–Co(s)": [1.92, 2.17, 2.24], "O6–Co(s)": [1.98]}, "own_bonds_Å": {"O1–C2": 1.3, "C2–C3": 1.43, "C3–H4": 1.1, "C3–C5": 1.42, "C5–O6": 1.3}, "bader_charge_e": -1.2, "bader_charges_e": {"O1": -1.03, "C2": 0.43, "C3": -0.07, "H4": 0.08, "C5": 0.43, "O6": -1.03}, "work_function_eV": {"clean": 5.21, "with_it": 5.28}, "d_band_centre_of_the_bonded_atoms_when_clean_eV": -1.39, "moment_of_the_cell_μB": {"clean": 106.89, "with_it": 105.03}, "largest_move_of_a_slab_atom_Å": 0.09, "wavenumbers_cm-1": "98 155 156 219 294 317 358 420 435 502 598 791 1076 1103 1188 1345 1360 3030", "poses_and_their_eV_above_it_on_the_structures_mesh": [["O to 1 Co (×2); C to 3 Co (×2); C to 1 Co", 0.0], ["O to 1 Co (×2); C to 3 Co (×2); C to 2 Co", 0.4]], "structure_Å": "O1 0.00 0.00 1.94; C2 0.22 -1.21 1.55; C3 1.17 -2.08 2.18; H4 1.72 -1.76 3.07; C5 1.43 -3.32 1.55; O6 2.37 -4.14 1.93; Co(s) 0.45 0.43 0.06; Co(s) -0.80 -1.80 0.03; Co(s) 1.74 -1.75 0.08; Co(s) 0.43 -3.93 0.03; Co(s) 2.99 -3.96 0.06"}, "run_times": ["a search for a fragment's poses with the learned potential PET-MAD (70 atoms): 620 s on 16 vCPUs (Intel Xeon).", "relaxations with a learned potential, and not DFT (70 atoms): 29 s on one shared H100.", "rev-vdW-DF2 relaxation of a slab, 4 runs (64 to 70 atoms): 82 to 466 s each on 16 vCPUs (Intel Xeon).", "rev-vdW-DF2 single point on a slab, with a search for lower electronic states, 3 runs (64 to 70 atoms): 138 to 337 s each on 16 vCPUs (Intel Xeon).", "r²SCAN+rVV10 single point on a slab, with a search for lower electronic states, 2 runs (64 to 70 atoms): 241 to 312 s each on 16 vCPUs (AMD EPYC).", "optB88-vdW single point on a slab, with a search for lower electronic states, 2 runs (64 to 70 atoms): 160 to 277 s each on 16 vCPUs (AMD EPYC, Intel Xeon).", "RPBE single point on a slab, with a search for lower electronic states, 2 runs (64 to 70 atoms): 124 to 291 s each on 16 vCPUs (AMD EPYC, Intel Xeon).", "rev-vdW-DF2 force constants of an adsorbate by finite differences in the DFT code (70 atoms): 2,257 s on 16 vCPUs (Intel Xeon)."]}